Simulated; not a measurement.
{"film": "amorphous ZrSiO₄", "guest": "Ba", "charge": "+2", "method": "Plane-wave PAW DFT in our DFT code, at Γ, in fixed periodic cells with one added atom of the guest. Many starts were proposed by a learned potential, and r²SCAN found every structure here, with a cutoff of 330 eV, coarse grids and a held total spin. Energies are single points at those structures, with a free spin and the program's search for lower electronic states, in r²SCAN, r²SCAN+rVV10 and PBEsol at 570 eV, and in HSE06 and DD-PBE0 at 510 eV. (The cutoffs are smooth, and the program's warnings quote their upper ends, 10% higher.) Another method may prefer another site, spin or path than r²SCAN's. DD-PBE0 is PBE0 with 1/ε∞ of exact exchange, here 0.3. A full shell with a wide gap was tested for a magnetic state only in r²SCAN. There is no spin–orbit coupling, and no thermal or zero-point term. A cell's highest filled and lowest empty Kohn–Sham levels are given where they lie at the guest, shifted for its images, which can put them outside the gap.", "cells": "The film is modelled by 6 periodic cells, with no surface, which were chosen from 8 for a low energy, a wide gap and few dangling bonds. First the learned potential PET-MAD-S 1.6 quenched them from the melt at a median rate of about 70 K/ps, with springs to keep hot anions from pairing. r²SCAN, in an earlier build of our DFT code, then aged each by keeping whichever of over 100 local disturbances lowered it, and r²SCAN+rVV10 relaxed it to zero stress. This record uses 2 of them.", "check_against_measurements": "This film and charge haven't been checked. In the method's main check, which it missed, singly charged ions' barriers in SiO₂ and As₂Se₃ were about a quarter too low. Six looser comparisons were from 56% too low to 31% too high, and four disputed or doubtful measurements were missed by factors of 2 to 9.", "known_errors": "Cells' barriers scatter by a median 21% of their mean. A missed chain leaves a barrier too high, and a missed site too low. Searched twice as hard from another seed, 11 barriers under 2.8 eV moved by a mean of 7% (37% at worst). Higher ones are usually too high: 11 moved by a mean of 12% (39% at worst), mostly downwards. The RPA, at r²SCAN's structures, differed from 113 full shells' barriers by a mean of 4%, and VASP's r²SCAN from 14 barriers by 1%. In cells four times as large, 9 barriers at charge +1 moved by a mean of 1.4%, and 3 other saddles weren't found again. Real films have rarer and deeper traps, and other defects, than a few small cells do.", "film_alone": {"atoms_in_a_cell": {"O": 72, "Si": 18, "Zr": 18}, "density_g_per_cm3": 3.84, "r²SCAN_permittivity_at_Γ_as_a_median_of_three_cells": {"static": 10.43, "optical": 3.29}, "gap_at_Γ_eV": {"r²SCAN": 4.34, "r²SCAN+rVV10": 4.32, "PBEsol": 3.81, "HSE06": 5.51, "DD-PBE0": 6.78}}, "definitions": "A cell's barrier is the highest top on the lowest chain of hops found that takes the guest from its lowest site to a site at least 10 Å away, and counts from the lowest site. The search, in r²SCAN, pulled the guest from the low sites in many directions, ran elastic bands between some of them, converged the saddles that mattered, and relaxed to both sides of each. The other methods were run only at the first site and r²SCAN's one or two highest tops, so they can miss their own highest. It's that atom's own barrier, with no field and no other defect. The charge is the whole cell's, and the barrier has no correction for its images. The film's strain energy is that of its atoms as they stand, with the guest taken away, over the untouched film. Its lasting change compares the last site with the first, each emptied and relaxed. Two of the film's atoms count as bonded up to 0.33 Å over their covalent radii's sum, unless both are Si, Ge, B or P and they share two or more N, O or C neighbours. A bond is listed as broken or made only if their distance also changes by over 0.5 Å, and a metal's contacts with metals, Si or Ge aren't listed.", "this_charge's_mean_energy_over_the_stablest_at_mid-gap_eV": {"r²SCAN": 0.0, "HSE06": 0.0}, "mean_barrier_eV": {"r²SCAN": 3.74, "r²SCAN+rVV10": 3.7, "PBEsol": 3.23, "HSE06": 3.66, "DD-PBE0": 3.68}, "methods_spread_percent_of_r²SCAN's": 14, "methods_agree_on_the_cells'_order": true, "rates": {"about": "log₁₀ of the rate a second of such a move, from each method's mean barrier, with an assumed prefactor of 10¹³ a second, no field, and the film and the charge unchanged. An error of 0.2 eV is 1.5 powers of ten at 400 °C.", "100 °C": {"r²SCAN": -37.5, "r²SCAN+rVV10": -37.0, "PBEsol": -30.6, "HSE06": -36.4, "DD-PBE0": -36.7, "r²SCAN's_slowest_and_fastest_cells": [-40.0, -34.9]}, "400 °C": {"r²SCAN": -15.0, "r²SCAN+rVV10": -14.7, "PBEsol": -11.2, "HSE06": -14.4, "DD-PBE0": -14.6, "r²SCAN's_slowest_and_fastest_cells": [-16.4, -13.6]}}, "by_cell": {"cell 1": {"search": "6 paths that a learned potential proposed, 184 pulls and 5 bands met 63 sites and 32 converged saddles, in 8,881 force calls, of which the last 4,731 gained little or nothing.", "barrier_eV": {"r²SCAN": 3.55, "r²SCAN+rVV10": 3.52, "PBEsol": 3.04, "HSE06": 3.48, "DD-PBE0": 3.5}, "r²SCAN": {"lowest_site": {"film's_bonds_changed": {"broken": {"Zr–O": 3}, "made": {"Zr–O": 3}}, "neighbours_Å": "O 2.54, O 2.58, O 2.80, O 2.88, O 2.92, O 3.03, O 3.10, O 3.22, O 3.34, O 3.35", "guest's_Bader_charge_e": 1.68, "cell's_moment_μB": 0, "film's_strain_energy_eV": 1.4, "atoms_within_3.6_Å_of_the_guest_xyz": "O 0.67 -2.06 -1.33; O -1.87 1.48 0.99; O 2.14 0.43 -1.74; O 1.90 -0.46 2.11; O -2.64 0.11 -1.25; O -0.06 1.15 2.80; O 0.03 -0.19 -3.09; O -1.92 -2.49 0.68; Si 0.70 -0.28 3.20; O -0.40 -1.46 2.98; O 2.04 2.63 -0.37; Si -1.50 1.83 2.51; Si 1.34 0.70 -3.16; Si 3.07 1.53 -0.98"}, "highest_top": {"distance_from_the_lowest_site_Å": 4.9, "film's_bonds_changed_since_then": {"broken": {"Zr–O": 5, "Si–O": 1}, "made": {"Si–O": 2, "Zr–O": 6}}, "neighbours_Å": "O 2.53, O 2.58, O 2.63, O 2.65, O 2.89, O 2.98, O 3.00", "guest's_Bader_charge_e": 1.64, "cell's_moment_μB": 0, "film's_strain_energy_eV": 4.01, "atoms_within_3.6_Å_of_the_guest_xyz": "O -2.46 -0.49 0.33; O 0.29 -2.08 1.49; O 2.09 0.91 -1.31; O 2.37 -1.14 0.33; O 1.41 -1.51 -2.03; Si 2.56 -0.67 -1.23; O -1.69 2.10 -1.25; O 0.35 2.96 0.30; Zr -2.64 1.42 0.89; Si 1.93 -2.28 1.51; O -1.63 1.50 2.61"}, "hops": [{"top_eV": 3.55, "neighbours_at_the_top_Å": "O 2.53, O 2.58, O 2.63, O 2.65, O 2.89, O 2.98, O 3.00", "next_site_eV": 1.55, "neighbours_there_Å": "O 2.54, O 2.60, O 2.76, O 2.76, O 2.85, O 2.86, O 3.00, O 3.09, O 3.33", "guest_moves_Å": 6.0, "film's_largest_move_Å": 2.7, "lesser_sites_passed": 5}, {"top_eV": 2.56, "neighbours_at_the_top_Å": "O 2.52, O 2.65, O 2.69, O 2.76, O 2.78, O 2.85, O 2.91", "next_site_eV": 0.72, "neighbours_there_Å": "O 2.54, O 2.57, O 2.68, O 2.69, O 2.82, O 2.86, O 2.99, O 3.28", "guest_moves_Å": 0.2, "film's_largest_move_Å": 2.5, "lesser_sites_passed": 2}, {"top_eV": 2.05, "neighbours_at_the_top_Å": "O 2.52, O 2.56, O 2.66, O 2.68, O 2.90, O 2.93, O 2.99, O 3.32, O 3.33", "next_site_eV": 1.25, "neighbours_there_Å": "O 2.51, O 2.60, O 2.68, O 2.68, O 2.87, O 3.01, O 3.09, O 3.30", "guest_moves_Å": 0.1, "film's_largest_move_Å": 1.2}, {"top_eV": 2.0, "neighbours_at_the_top_Å": "O 2.48, O 2.54, O 2.56, O 2.71, O 2.94, O 2.99, O 3.07, O 3.24", "next_site_eV": 0.29, "neighbours_there_Å": "O 2.56, O 2.68, O 2.79, O 2.80, O 2.85, O 3.12, O 3.16, O 3.30, O 3.36, O 3.37", "guest_moves_Å": 4.6, "film's_largest_move_Å": 0.9, "lesser_sites_passed": 1}, {"top_eV": 1.68, "neighbours_at_the_top_Å": "O 2.48, O 2.67, O 2.70, O 2.72, O 2.74, O 3.06, O 3.14, O 3.32", "next_site_eV": 0.33, "neighbours_there_Å": "O 2.58, O 2.66, O 2.66, O 2.70, O 2.86, O 2.92, O 3.05, O 3.08, O 3.25", "guest_moves_Å": 0.3, "film's_largest_move_Å": 1.2, "lesser_sites_passed": 1}, {"top_eV": 2.1, "neighbours_at_the_top_Å": "O 2.52, O 2.54, O 2.60, O 2.62, O 2.70, O 2.91, O 3.19, O 3.21", "next_site_eV": 0.0, "neighbours_there_Å": "O 2.54, O 2.58, O 2.80, O 2.88, O 2.92, O 3.03, O 3.10, O 3.22, O 3.34, O 3.35", "guest_moves_Å": 4.4, "film's_largest_move_Å": 1.1, "lesser_sites_passed": 2}], "film's_bonds_changed_at_the_end": "none", "lasting_change_in_the_film_eV": 0.0}}, "cell 2": {"search": "16 paths that a learned potential proposed, 240 pulls and 8 bands met 94 sites and 48 converged saddles, in 9,897 force calls, of which the last 4,801 gained little or nothing.", "barrier_eV": {"r²SCAN": 3.92, "r²SCAN+rVV10": 3.89, "PBEsol": 3.41, "HSE06": 3.85, "DD-PBE0": 3.86}, "r²SCAN": {"lowest_site": {"film's_bonds_changed": "none", "neighbours_Å": "O 2.59, O 2.70, O 2.75, O 2.89, O 2.93, O 3.08, O 3.35", "guest's_Bader_charge_e": 1.7, "cell's_moment_μB": 0, "film's_strain_energy_eV": 1.12, "atoms_within_3.6_Å_of_the_guest_xyz": "O -0.66 2.23 1.14; O -1.40 0.38 -2.28; O 0.92 1.49 -2.11; O 2.11 1.91 0.53; O -2.48 0.14 1.56; O 1.77 -2.50 0.33; O 1.19 -1.45 2.78; Si -0.38 1.42 -3.03; O -0.32 0.87 3.33; Si 1.14 -2.76 1.82"}, "highest_top": {"distance_from_the_lowest_site_Å": 7.1, "film's_bonds_changed_since_then": {"broken": {"Zr–O": 5}, "made": {"Zr–O": 3}}, "neighbours_Å": "O 2.39, O 2.52, O 2.60, O 2.65, O 2.75, O 2.97, O 3.03, O 3.34", "guest's_Bader_charge_e": 1.63, "cell's_moment_μB": 0, "film's_strain_energy_eV": 3.37, "atoms_within_3.6_Å_of_the_guest_xyz": "O 0.46 -0.09 -2.34; O -2.31 0.89 0.47; O 1.11 -0.43 2.32; O 0.94 -2.41 -0.57; O 1.35 2.00 1.31; O -0.80 1.26 2.56; Si 0.86 1.13 2.62; O -1.27 -1.83 -2.06; Si -0.95 -0.51 -2.97; Si -2.31 0.72 2.07; Si -0.29 -3.00 -1.42; O -2.07 0.59 -2.55; O -0.65 -2.45 2.17; O 2.85 -0.66 -1.75; Zr 2.91 -1.94 -0.08; O 3.39 -0.24 0.93"}, "hops": [{"top_eV": 1.82, "neighbours_at_the_top_Å": "O 2.66, O 2.71, O 2.75, O 2.84, O 3.01, O 3.05, O 3.29", "next_site_eV": 0.21, "neighbours_there_Å": "O 2.61, O 2.68, O 2.70, O 2.73, O 2.82, O 3.00", "guest_moves_Å": 0.7, "film's_largest_move_Å": 2.0, "lesser_sites_passed": 1}, {"top_eV": 1.2, "neighbours_at_the_top_Å": "O 2.69, O 2.72, O 2.93, O 3.03, O 3.09, O 3.11, O 3.20, O 3.37", "next_site_eV": 0.72, "neighbours_there_Å": "O 2.68, O 2.69, O 2.69, O 2.74, O 2.85, O 3.00, O 3.13, O 3.14", "guest_moves_Å": 4.7, "film's_largest_move_Å": 0.2}, {"top_eV": 3.92, "neighbours_at_the_top_Å": "O 2.39, O 2.52, O 2.60, O 2.65, O 2.75, O 2.97, O 3.03, O 3.34", "next_site_eV": 0.41, "neighbours_there_Å": "O 2.56, O 2.60, O 2.61, O 2.67, O 2.76, O 2.81", "guest_moves_Å": 6.0, "film's_largest_move_Å": 1.0, "lesser_sites_passed": 1}], "film's_bonds_changed_at_the_end": {"broken": {"Zr–O": 5}, "made": {"Zr–O": 5}}, "lasting_change_in_the_film_eV": 0.08}}}, "run_times": ["further relaxations at one charge, in r²SCAN at the searches' cutoff, in our DFT code, 2 runs (109 atoms): 49 to 60 s each on one H100.", "a stretch of the search for hops, in r²SCAN at the searches' cutoff, in our DFT code, 4 runs (109 atoms): 318 to 502 s each on one H100.", "searches for saddles and their ends with a learned potential, and not DFT, 4 runs (109 atoms): 625 to 781 s each on one shared H100.", "saddles from proposed paths, in r²SCAN at the searches' cutoff, in our DFT code, 2 runs (109 atoms): 172 to 213 s each on one H100.", "single points in r²SCAN, with the search for lower states, in our DFT code, 7 runs (108 to 109 atoms): 175 to 687 s each on 8 vCPUs (AMD EPYC 9755).", "single points in r²SCAN, then r²SCAN+rVV10, then PBEsol, with the search for lower states, in our DFT code, 4 runs (109 atoms): 137 to 179 s each on 8 vCPUs (AMD EPYC 9755).", "single points in HSE06, then DD-PBE0, with the search for lower states, in our DFT code, 4 runs (109 atoms): 16 to 30 s each on one H100.", "relaxations of the film with the guest taken out, in r²SCAN at the searches' cutoff, in our DFT code, 2 runs (108 atoms): 251 to 281 s each on 4 vCPUs (AMD EPYC 9755)."]}